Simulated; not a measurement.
{"formula": "C15H20N2O3", "space_group": "Cc", "property": "spin–orbit splittings at the band edges", "method": {"name": "r²SCAN with spin–orbit coupling", "program": "dft", "known_error": "In our tests on 11 semiconductors with no atom heavier than tellurium, r²SCAN's split-off energies were typically 5% under the measured ones (in Carrier and Wei, arXiv:cond-mat/0403409), while its gaps are usually too narrow, and its spin splittings have had only one test against measurement (Sakano et al., arXiv:1205.3005)."}, "notes": ["The bands, and so the gap, were made self-consistent with spin–orbit coupling, with no atom moved.", "Coordinates of k are in the reciprocal axes of the conventional cell.", "The remaining notes are on the crystal's structure and ground state.", "In a crystal of molecules, the gap in r²SCAN+rVV10 was typically 35 to 45% narrower than by G₀W₀ in our tests."], "values": {"r²SCAN_gap_without_the_coupling_eV": 3.72, "r²SCAN_gap_with_the_coupling_eV": 3.72, "valence_top_at": "Γ", "conduction_bottom_at": "near k = (0, 0.5, 0)", "valence_spin_splitting_meV": 0, "valence_spin_splitting_coefficient_α_eV_Å": "under 0.05", "conduction_spin_splitting_meV": 0}, "structure": {"cell": {"a": 6.545, "b": 12.605, "c": 16.529, "beta": 94.12}, "sites": [["C", "4a", 0, 0.0566, 0], ["C", "4a", 0.0104, 0.374, 0.2728], ["C", "4a", 0.0484, 0.3854, 0.3546], ["C", "4a", 0.0642, 0.3381, 0.9225], ["C", "4a", 0.0972, 0.3406, 0.7775], ["C", "4a", 0.1372, 0.3979, 0.5245], ["C", "4a", 0.1648, 0.3323, 0.007], ["C", "4a", 0.1839, 0.3313, 0.8562], ["C", "4a", 0.2504, 0.4069, 0.3879], ["C", "4a", 0.2674, 0.1368, 0.3293], ["C", "4a", 0.2912, 0.1298, 0.1782], ["C", "4a", 0.3554, 0.4034, 0.2509], ["C", "4a", 0.3537, 0.1469, 0.4081], ["C", "4a", 0.3868, 0.1423, 0.2628], ["C", "4a", 0.4039, 0.4165, 0.3319], ["H", "4a", 0.0618, 0.0687, 0.8522], ["H", "4a", 0.06, -0.0094, 0.9664], ["H", "4a", 0.0265, 0.4632, 0.5235], ["H", "4a", 0.0568, 0.3236, 0.5108], ["H", "4a", 0.0559, 0.1649, 0.5869], ["H", "4a", 0.1034, 0.1248, 0.9978], ["H", "4a", 0.1036, 0.1248, 0.3184], ["H", "4a", 0.1303, 0.3681, 0.1593], ["H", "4a", 0.1265, 0.1449, 0.176], ["H", "4a", 0.1919, 0.3327, 0.7265], ["H", "4a", 0.2114, 0.392, 0.5853], ["H", "4a", 0.2574, 0.1445, 0.4588], ["H", "4a", 0.2953, 0.1556, 0.5934], ["H", "4a", 0.3468, 0.3183, 0.8683], ["H", "4a", 0.312, 0.0488, 0.156], ["H", "4a", 0.3578, 0.1843, 0.1361], ["H", "4a", 0.3596, 0.143, 0.7441], ["H", "4a", 0.4232, 0.1231, 0.8933], ["H", "4a", 0.4702, 0.4062, 0.2068], ["H", "4a", 0.4951, 0.4691, 0.5625], ["O", "4a", 0.0515, 0.3445, 0.0656], ["O", "4a", 0.1752, 0.1529, 0.6252], ["O", "4a", 0.3546, 0.3173, 0.0145], ["N", "4a", 0.1618, 0.3828, 0.2218], ["N", "4a", 0.2939, 0.4169, 0.4679]], "relaxed_in": "r²SCAN+rVV10", "starting_structure": "a measured one from the Crystallography Open Database"}, "ground_state": {"method": "r²SCAN+rVV10", "program": "dft", "energy_above_hull_meV_per_atom": 134, "magnetic_order": "none"}, "notes_on_the_results": {"notes": ["Without the coupling, neither edge is a threefold level that lies clear of the other bands, so no split-off energy is given.", "Spins at the valence edge: the band's two branches lie within 1 meV of each other. Near Γ they have no splitting that is linear in k, or one with a coefficient under 0.05 eV Å.", "Spins at the conduction edge: the band's two branches lie within 1 meV of each other. The edge is a valley away from the k-points at which time reversal makes them meet, so it has no linear coefficient.", "The remaining notes are on the crystal's structure and ground state.", "Its volume ends 6% smaller than in the measured structure from which it began. The calculation leaves out thermal and zero-point expansion."]}, "run_times": {"this_property": ["r²SCAN single point, 2 runs (80 atoms): 14 s (16 k-points) and 22 s (75 k-points) on 16 vCPUs (AMD EPYC).", "r²SCAN single point with band energies, 2 runs (80 atoms, 16 k-points): 11 s (bands at 14 k-points) and 20 s (bands at 39 k-points) on 16 vCPUs (AMD EPYC).", "r²SCAN+SOC single point with band energies (80 atoms, 16 k-points, with a search for the band edges over many further k-points): 2.0 min on 16 vCPUs (AMD EPYC).", "Together these used 50 vCPU-minutes."]}}